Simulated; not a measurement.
{"material": "TiZn₂ on InAs(110)", "family": "metallic compounds on III–V and II–VI semiconductors", "design": {"semiconductor": "InAs", "face": "(110)", "contact": "TiZn2"}, "name": "TiZn₂ on InAs(110)", "semiconductor": "InAs", "semiconductor_face": "(110)", "contact": "TiZn2", "contact_structure": "relaxed from COD 1527930", "contact_space_group": "P6_3/mmc", "spin": "none, so any magnetic order is left out", "terminating_element": null, "segregated_element": null, "method": "Periodic cells of alternating semiconductor and contact, each with two interfaces and its own orientation of the contact, which takes the strain. The learned potential PET-MAD chose each cell's endings and arrangement. Our DFT code then relaxed all but the semiconductor's middle in r²SCAN (PAW, 480 eV). A barrier joins r²SCAN's Fermi level to the bulk's HSE06 band edges through the electrostatic potential in that middle, with spin–orbit coupling in the valence edge. It and the interface energy are means of the cell's two interfaces. The interface energy is against the bulk semiconductor and the strained contact, whose strain energy is the learned potential's, at the chemical potentials given, which are in the middle of any range that is left free, and against the pure element for any added atoms. That with no reservoir has each cell at the potentials that favour it least, of those that the two crystals allow. A relaxation has settled once its forces are under 0.12 eV/Å and the next step promises under 0.03 eV, or once they are under 0.35 eV/Å and two steps have gained under 0.03 eV.", "check_against_measurements": {"summary": "This method failed its comparison with measurements on such contacts. Against 47 published barriers of cleanly laid contacts on III–V crystals, nearly all pure metals and two on an antimony-covered face, it was 0.30 eV off (root mean square), and 0.19 eV too low on average. The difference between two contacts on one crystal was 0.22 eV off, which is worse than the 0.17 eV of predicting none, though the difference between two semiconductors under one metal did beat that. These compounds, the ordered alloys and interface energies are unchecked. So these values are this method's, and aren't known to be a real contact's.", "properties": {}}, "notes": ["arsenic's chemical potential is against its layers as r²SCAN relaxed them, which lie much further apart than in grey arsenic", "every interface is clean and at 0 K; the search lets the outer 3 to 4 Å of each crystal mix, which for a reactive metal can take up most or all of the contact, as that may be only 11 Å thick", "the search is short and can miss the lowest arrangement, and the barriers have no image lowering or band bending", "the k-mesh is shifted to leave out the zone's centre, so states at a band's very edge aren't sampled; a negative barrier means that the Fermi level lies in the band, and its size is rough", "VASP supplied the band edges' small steps from the k-mesh to the true extrema, and the spin–orbit shift"], "caution": "Some of these results are doubtful; see the notes after them.", "electron_barrier_eV": -0.47, "hole_barrier_eV": 0.72, "hse06_band_gap_eV": 0.25, "interface_energy_J_per_m2": 0.57, "interface_energy_with_no_reservoir_J_per_m2": 0.78, "values_are": "means over the cells", "cells_without_a_result": 0, "barrier_standard_error_eV": 0.18, "barrier_standard_error_is": "from the difference between a cell's two interfaces", "chemical_potentials_against_the_elements_eV": {"In": -0.39, "As": -0.39, "Ti": -0.33, "Zn": -0.17}, "cells": [{"contact_face": "(0001)", "contact_strains_percent": [-0.4, -2.4], "area_angstrom2": 105.5, "formula": "As56In55Ti50Zn85", "electron_barrier_eV": -0.47, "hole_barrier_eV": 0.72, "interface_energy_J_per_m2": 0.57, "rough_electron_barriers_at_the_semiconductors_upper_and_lower_faces_from_the_field_in_its_middle_eV": [-0.65, -0.29], "k_mesh": [4, 2, 1], "largest_force_eV_per_angstrom": 0.086, "relaxation_settled": true, "thickest_mixed_layer_angstrom": 1.9, "contact_atoms": 135, "contact_atoms_over_3.6_angstrom_from_the_semiconductors": 96, "structure_from_the_learned_potential": {"lattice_angstrom": [[-8.638, 0.0, 0.0], [-4.319, -12.216, 0.0], [5.506, 4.512, 48.196]], "species": ["Zn", "Zn", "Zn", "Zn", "Zn", "Zn", "Zn", "Zn", "Zn", "Zn", "Zn", "Zn", "Zn", "Zn", "Zn", "Ti", "Ti", "Ti", "Ti", "Ti", "Zn", "Zn", "Zn", "Zn", "In", "In", "Ti", "Ti", "Ti", "Ti", "As", "As", "As", "As", "As", "As", "Ti", "Ti", "In", "In", "In", "In", "In", "As", "As", "In", "As", "In", "In", "As", "As", "As", "In", "In", "In", "As", "As", "In", "In", "In", "As", "As", "In", "As", "In", "As", "In", "As", "In", "As", "In", "As", "In", "As", "In", "As", "In", "As", "In", "As", "In", "As", "In", "As", "In", "As", "In", "As", "In", "As", "In", "As", "In", "As", "In", "As", "In", "As", "In", "As", "In", "As", "In", "As", "In", "As", "In", "As", "In", "As", "As", "In", "In", "In", "As", "In", "As", "As", "In", "In", "As", "As", "In", "As", "As", "In", "As", "In", "As", "In", "In", "In", "As", "As", "In", "Zn", "In", "As", "As", "As", "As", "In", "Ti", "Ti", "Ti", "Ti", "Zn", "Zn", "Zn", "Zn", "Zn", "Ti", "Ti", "Ti", "Ti", "Ti", "Zn", "Zn", "Zn", "Zn", "Zn", "Zn", "Zn", "Zn", "Zn", "Zn", "Zn", "Zn", "Zn", "Zn", "Zn", "Ti", "Ti", "Ti", "Ti", "Ti", "Zn", "Zn", "Zn", "Zn", "Zn", "Ti", "Ti", "Ti", "Ti", "Ti", "Zn", "Zn", "Zn", "Zn", "Zn", "Zn", "Zn", "Zn", "Zn", "Zn", "Zn", "Zn", "Zn", "Zn", "Zn", "Ti", "Ti", "Ti", "Ti", "Ti", "Zn", "Zn", "Zn", "Zn", "Zn", "Ti", "Ti", "Ti", "Ti", "Ti", "Zn", "Zn", "Zn", "Zn", "Zn", "Zn", "Zn", "Zn", "Zn", "Zn", "Zn", "Zn", "Zn", "Zn", "Zn", "Ti", "Ti", "Ti", "Ti", "Ti", "Zn", "Zn", "Zn", "Zn", "Zn", "Ti", "Ti", "Ti", "Ti", "Ti"], "cartesian_positions_angstrom": [[-5.676, -4.107, -18.138], [-3.571, -5.305, -18.13], [-3.556, -2.907, -18.1], [-7.874, -10.258, -17.977], [-7.876, -2.827, -18.017], [-7.889, -5.359, -17.995], [-9.97, -6.553, -17.991], [-9.964, -11.428, -17.948], [-3.574, -7.795, -17.945], [-1.331, -1.65, -17.921], [-12.204, -10.17, -17.884], [-7.882, -7.742, -17.902], [-3.552, -0.411, -17.896], [-5.671, -8.994, -17.856], [-7.887, -0.44, -17.848], [-5.72, -1.654, -16.569], [-10.005, -4.119, -16.528], [-5.742, -6.534, -16.425], [-10.038, -8.937, -16.4], [-5.679, -11.482, -16.303], [-7.077, -4.074, -16.055], [-2.841, -6.439, -16.025], [-2.858, -1.817, -15.954], [-11.248, -11.323, -15.823], [-7.299, -9.126, -15.552], [-4.237, -4.104, -15.467], [-4.219, -8.93, -15.272], [-8.543, -6.423, -15.194], [-8.592, -1.499, -15.124], [-8.538, -11.712, -15.084], [-8.765, -3.911, -14.258], [-6.156, -1.002, -14.189], [-10.669, -7.766, -14.145], [-4.328, -11.155, -14.046], [-5.881, -7.394, -13.98], [-2.238, -0.681, -13.935], [-2.242, -5.245, -13.701], [-6.388, -4.965, -13.664], [-10.229, -10.3, -13.002], [-7.071, -10.332, -12.692], [-4.22, -2.488, -12.683], [-8.567, -6.264, -11.956], [-4.399, -6.106, -11.729], [-2.12, -4.55, -11.441], [-6.539, -4.455, -11.356], [-4.266, -11.303, -11.241], [-4.288, -1.313, -9.974], [-10.872, -9.362, -9.924], [-6.421, -9.34, -9.848], [-8.648, -7.839, -9.831], [-8.624, -1.384, -9.761], [-4.324, -7.708, -9.697], [-2.192, -2.811, -9.415], [-6.399, -2.759, -9.343], [-8.643, -6.206, -7.633], [-10.786, -10.678, -7.608], [-6.475, -10.696, -7.578], [-4.316, 0.0, -7.58], [-4.319, -6.105, -7.545], [-12.944, -12.197, -7.513], [-2.132, -4.614, -7.516], [-6.503, -4.618, -7.499], [-6.478, -3.054, -5.399], [-8.638, -7.635, -5.399], [-2.16, -3.054, -5.399], [-4.319, -7.635, -5.399], [-6.478, -9.162, -5.399], [-4.319, -1.527, -5.399], [-10.797, -9.162, -5.399], [-8.638, -1.527, -5.399], [-4.319, 0.0, -3.239], [-6.478, -4.581, -3.239], [0.0, 0.0, -3.239], [-2.16, -4.581, -3.239], [-4.319, -6.108, -3.239], [-6.478, -10.689, -3.239], [-8.638, -6.108, -3.239], [-10.797, -10.689, -3.239], [-6.478, -9.162, -1.08], [-4.319, -1.527, -1.08], [-10.797, -9.162, -1.08], [-8.638, -1.527, -1.08], [-2.16, -3.054, -1.08], [-4.319, -7.635, -1.08], [-6.478, -3.054, -1.08], [-8.638, -7.635, -1.08], [-4.319, -6.108, 1.08], [-6.478, -10.689, 1.08], [-8.638, -6.108, 1.08], [-10.797, -10.689, 1.08], [-8.638, 0.0, 1.08], [-2.16, -4.581, 1.08], [-4.319, 0.0, 1.08], [-6.478, -4.581, 1.08], [-2.16, -3.054, 3.239], [-4.319, -7.635, 3.239], [-6.478, -3.054, 3.239], [-8.638, -7.635, 3.239], [-10.797, -9.162, 3.239], [-8.638, -1.527, 3.239], [-6.478, -9.162, 3.239], [-4.319, -1.527, 3.239], [-8.638, 0.0, 5.399], [-2.16, -4.581, 5.399], [-4.319, 0.0, 5.399], [-6.478, -4.581, 5.399], [-8.638, -6.108, 5.399], [-10.797, -10.689, 5.399], [-4.319, -6.108, 5.399], [-6.478, -10.689, 5.399], [-4.32, -1.586, 7.51], [-10.806, -9.122, 7.51], [-6.478, -9.137, 7.522], [-2.135, -3.075, 7.544], [-4.326, -7.611, 7.567], [-6.508, -3.088, 7.568], [-8.636, -7.637, 7.588], [-8.64, -1.514, 7.596], [-8.634, -12.117, 9.505], [-4.328, -12.118, 9.681], [-10.782, -10.655, 9.676], [-2.095, -4.69, 9.689], [-4.334, -6.082, 9.715], [-6.498, -10.621, 9.732], [-6.554, -4.66, 9.754], [-8.641, -6.279, 9.851], [-4.329, -1.708, 11.401], [-2.031, -2.967, 11.608], [-4.301, -7.794, 11.757], [-6.6, -2.986, 11.758], [-10.675, -9.204, 11.851], [-6.629, -9.086, 11.874], [-8.641, -1.321, 11.923], [-8.698, -7.511, 12.241], [-3.978, -1.144, 13.857], [-8.491, -0.061, 14.007], [-3.79, -6.83, 14.08], [-10.903, -10.662, 14.188], [-2.376, -3.346, 14.303], [-6.758, -10.223, 14.338], [-6.674, -3.727, 14.344], [-8.715, -6.975, 15.19], [-8.778, -2.354, 15.372], [-4.463, -9.498, 15.417], [-4.441, -4.38, 15.515], [-8.803, -11.406, 15.605], [-5.919, -1.858, 15.833], [-5.873, -12.001, 15.848], [-5.921, -6.94, 15.916], [-10.293, -9.068, 15.938], [-10.142, -4.791, 15.996], [-11.732, -11.807, 16.477], [-3.086, -2.018, 16.493], [-7.389, -4.559, 16.596], [-7.327, -9.283, 16.612], [-3.17, -6.905, 16.693], [-7.424, -2.056, 17.948], [-9.528, -3.256, 17.984], [-5.196, -10.583, 17.966], [-11.754, -9.372, 18.009], [-5.208, -3.253, 17.981], [-7.416, -11.785, 17.989], [-3.107, -4.458, 18.026], [-5.216, -0.744, 17.995], [-5.228, -5.648, 18.051], [-0.893, -0.88, 18.012], [-5.22, -8.186, 18.059], [-9.542, -10.571, 18.048], [-7.409, -6.919, 18.146], [-9.54, -8.109, 18.161], [-9.541, -5.733, 18.214], [-11.719, -11.82, 19.513], [-7.393, -9.362, 19.548], [-3.087, -6.924, 19.575], [-7.393, -4.477, 19.545], [-3.078, -2.026, 19.517], [-5.957, -2.027, 20.032], [-5.954, -11.802, 20.04], [-10.305, -9.397, 20.112], [-5.918, -6.915, 20.126], [-1.665, -4.418, 20.114], [-8.836, -11.805, 20.596], [-4.512, -9.372, 20.608], [-8.833, -6.92, 20.653], [-4.511, -4.469, 20.611], [-8.836, -2.037, 20.592], [-6.699, -0.783, 22.078], [-6.696, -10.552, 22.091], [-11.017, -8.108, 22.124], [-6.697, -5.658, 22.133], [-2.384, -3.21, 22.126], [-11.022, -10.626, 22.119], [-6.696, -8.175, 22.132], [-2.378, -5.726, 22.129], [-6.695, -3.282, 22.09], [-2.38, -0.839, 22.083], [-4.476, -11.811, 22.084], [-8.79, -9.364, 22.12], [-4.467, -6.916, 22.14], [-8.79, -4.47, 22.122], [-4.476, -2.027, 22.087], [-8.833, -11.808, 23.59], [-4.518, -9.364, 23.606], [-8.833, -6.917, 23.625], [-4.517, -4.474, 23.611], [-8.833, -2.035, 23.594], [-5.958, -2.034, 24.121], [-5.957, -11.807, 24.118], [-10.275, -9.362, 24.142], [-5.956, -6.916, 24.16], [-1.636, -4.476, 24.153], [-11.716, -11.81, 24.648], [-7.396, -9.362, 24.674], [-3.078, -6.919, 24.684], [-7.397, -4.479, 24.682], [-3.076, -2.038, 24.66], [-5.214, -0.782, 26.144], [-5.214, -10.546, 26.14], [-9.525, -8.098, 26.164], [-5.212, -5.67, 26.195], [-9.531, -3.227, 26.177], [-7.448, -11.805, 26.132], [-11.758, -9.356, 26.162], [-7.436, -6.913, 26.195], [-3.115, -4.481, 26.187], [-7.44, -2.039, 26.151], [-9.534, -10.615, 26.16], [-5.218, -8.169, 26.19], [-9.53, -5.727, 26.194], [-5.21, -3.299, 26.146], [-0.895, -0.852, 26.139], [-11.716, -11.808, 27.617], [-7.401, -9.354, 27.683], [-3.072, -6.919, 27.684], [-7.394, -4.483, 27.695], [-3.08, -2.041, 27.66], [-5.936, -2.087, 28.152], [-6.001, -11.811, 28.13], [-10.244, -9.307, 28.178], [-5.975, -6.915, 28.243], [-1.616, -4.464, 28.229], [-8.834, -11.806, 28.714], [-4.511, -9.35, 28.723], [-8.829, -6.912, 28.791], [-4.501, -4.487, 28.769], [-8.846, -2.05, 28.74]]}, "structure_relaxed_in_r2scan": {"lattice_angstrom": [[-8.638, 0.0, 0.0], [-4.319, -12.216, 0.0], [5.502, 4.504, 48.208]], "species": ["Zn", "Zn", "Zn", "Zn", "Zn", "Zn", "Zn", "Zn", "Zn", "Zn", "Zn", "Zn", "Zn", "Zn", "Zn", "Ti", "Ti", "Ti", "Ti", "Ti", "Zn", "Zn", "Zn", "Zn", "In", "In", "Ti", "Ti", "Ti", "Ti", "As", "As", "As", "As", "As", "As", "Ti", "Ti", "In", "In", "In", "In", "In", "As", "As", "In", "As", "In", "In", "As", "As", "As", "In", "In", "In", "As", "As", "In", "In", "In", "As", "As", "In", "As", "In", "As", "In", "As", "In", "As", "In", "As", "In", "As", "In", "As", "In", "As", "In", "As", "In", "As", "In", "As", "In", "As", "In", "As", "In", "As", "In", "As", "In", "As", "In", "As", "In", "As", "In", "As", "In", "As", "In", "As", "In", "As", "In", "As", "In", "As", "As", "In", "In", "In", "As", "In", "As", "As", "In", "In", "As", "As", "In", "As", "As", "In", "As", "In", "As", "In", "In", "In", "As", "As", "In", "Zn", "In", "As", "As", "As", "As", "In", "Ti", "Ti", "Ti", "Ti", "Zn", "Zn", "Zn", "Zn", "Zn", "Ti", "Ti", "Ti", "Ti", "Ti", "Zn", "Zn", "Zn", "Zn", "Zn", "Zn", "Zn", "Zn", "Zn", "Zn", "Zn", "Zn", "Zn", "Zn", "Zn", "Ti", "Ti", "Ti", "Ti", "Ti", "Zn", "Zn", "Zn", "Zn", "Zn", "Ti", "Ti", "Ti", "Ti", "Ti", "Zn", "Zn", "Zn", "Zn", "Zn", "Zn", "Zn", "Zn", "Zn", "Zn", "Zn", "Zn", "Zn", "Zn", "Zn", "Ti", "Ti", "Ti", "Ti", "Ti", "Zn", "Zn", "Zn", "Zn", "Zn", "Ti", "Ti", "Ti", "Ti", "Ti", "Zn", "Zn", "Zn", "Zn", "Zn", "Zn", "Zn", "Zn", "Zn", "Zn", "Zn", "Zn", "Zn", "Zn", "Zn", "Ti", "Ti", "Ti", "Ti", "Ti", "Zn", "Zn", "Zn", "Zn", "Zn", "Ti", "Ti", "Ti", "Ti", "Ti"], "cartesian_positions_angstrom": [[-5.673, -4.101, -18.143], [-3.568, -5.299, -18.134], [-3.556, -2.908, -18.11], [-7.872, -10.25, -17.97], [-7.87, -2.818, -18.017], [-7.887, -5.356, -17.988], [-9.976, -6.535, -17.975], [-9.964, -11.409, -17.941], [-3.583, -7.788, -17.938], [-1.332, -1.655, -17.914], [-12.198, -10.164, -17.857], [-7.891, -7.742, -17.888], [-3.552, -0.404, -17.889], [-5.669, -9.004, -17.838], [-7.895, -0.436, -17.834], [-5.709, -1.648, -16.581], [-10.0, -4.098, -16.526], [-5.743, -6.537, -16.479], [-10.049, -8.901, -16.383], [-5.699, -11.496, -16.297], [-7.086, -4.07, -16.044], [-2.854, -6.419, -16.007], [-2.87, -1.818, -15.941], [-11.243, -11.339, -15.81], [-7.307, -9.129, -15.545], [-4.251, -4.107, -15.5], [-4.202, -8.918, -15.26], [-8.516, -6.426, -15.175], [-8.588, -1.49, -15.107], [-8.54, -11.714, -15.116], [-8.763, -3.925, -14.242], [-6.152, -1.096, -14.191], [-10.651, -7.723, -14.124], [-4.32, -11.121, -14.0], [-5.863, -7.343, -14.038], [-2.232, -0.691, -13.925], [-2.289, -5.168, -13.676], [-6.364, -4.909, -13.645], [-10.216, -10.295, -13.119], [-7.147, -10.314, -12.701], [-4.188, -2.544, -12.718], [-8.548, -6.237, -11.987], [-4.364, -6.101, -11.761], [-2.063, -4.544, -11.404], [-6.535, -4.501, -11.305], [-4.277, -11.306, -11.201], [-4.282, -1.295, -9.95], [-10.87, -9.372, -10.009], [-6.465, -9.312, -9.901], [-8.679, -7.803, -9.839], [-8.623, -1.423, -9.751], [-4.331, -7.719, -9.719], [-2.211, -2.818, -9.392], [-6.376, -2.764, -9.35], [-8.647, -6.196, -7.661], [-10.786, -10.655, -7.611], [-6.476, -10.676, -7.587], [-4.318, 0.014, -7.593], [-4.33, -6.125, -7.584], [-12.941, -12.189, -7.538], [-2.149, -4.624, -7.494], [-6.501, -4.616, -7.488], [-6.478, -3.054, -5.399], [-8.638, -7.635, -5.399], [-2.16, -3.054, -5.399], [-4.319, -7.635, -5.399], [-6.478, -9.162, -5.399], [-4.319, -1.527, -5.399], [-10.797, -9.162, -5.399], [-8.638, -1.527, -5.399], [-4.319, 0.0, -3.239], [-6.478, -4.581, -3.239], [0.0, 0.0, -3.239], [-2.16, -4.581, -3.239], [-4.319, -6.108, -3.239], [-6.478, -10.689, -3.239], [-8.638, -6.108, -3.239], [-10.797, -10.689, -3.239], [-6.478, -9.162, -1.08], [-4.319, -1.527, -1.08], [-10.797, -9.162, -1.08], [-8.638, -1.527, -1.08], [-2.16, -3.054, -1.08], [-4.319, -7.635, -1.08], [-6.478, -3.054, -1.08], [-8.638, -7.635, -1.08], [-4.319, -6.108, 1.08], [-6.478, -10.689, 1.08], [-8.638, -6.108, 1.08], [-10.797, -10.689, 1.08], [-8.638, 0.0, 1.08], [-2.16, -4.581, 1.08], [-4.319, 0.0, 1.08], [-6.478, -4.581, 1.08], [-2.16, -3.054, 3.239], [-4.319, -7.635, 3.239], [-6.478, -3.054, 3.239], [-8.638, -7.635, 3.239], [-10.797, -9.162, 3.239], [-8.638, -1.527, 3.239], [-6.478, -9.162, 3.239], [-4.319, -1.527, 3.239], [-8.638, 0.0, 5.399], [-2.16, -4.581, 5.399], [-4.319, 0.0, 5.399], [-6.478, -4.581, 5.399], [-8.638, -6.108, 5.399], [-10.797, -10.689, 5.399], [-4.319, -6.108, 5.399], [-6.478, -10.689, 5.399], [-4.321, -1.573, 7.508], [-10.805, -9.126, 7.528], [-6.47, -9.146, 7.545], [-2.136, -3.066, 7.556], [-4.324, -7.606, 7.563], [-6.506, -3.084, 7.583], [-8.63, -7.643, 7.564], [-8.639, -1.505, 7.591], [-8.624, -12.126, 9.54], [-4.324, -12.125, 9.714], [-10.777, -10.657, 9.678], [-2.08, -4.695, 9.664], [-4.326, -6.084, 9.739], [-6.493, -10.613, 9.748], [-6.547, -4.655, 9.742], [-8.627, -6.298, 9.844], [-4.297, -1.703, 11.427], [-2.01, -2.989, 11.62], [-4.298, -7.784, 11.76], [-6.566, -2.994, 11.786], [-10.664, -9.179, 11.856], [-6.641, -9.063, 11.916], [-8.614, -1.33, 11.937], [-8.705, -7.451, 12.238], [-3.88, -1.104, 13.883], [-8.393, -0.088, 14.058], [-3.73, -6.839, 14.095], [-10.869, -10.641, 14.16], [-2.383, -3.37, 14.277], [-6.786, -10.202, 14.345], [-6.68, -3.741, 14.355], [-8.73, -6.952, 15.296], [-8.779, -2.399, 15.342], [-4.462, -9.518, 15.39], [-4.45, -4.367, 15.505], [-8.824, -11.398, 15.594], [-5.947, -1.808, 15.777], [-5.879, -12.023, 15.821], [-5.915, -6.945, 15.907], [-10.303, -9.058, 15.93], [-10.159, -4.776, 16.01], [-11.729, -11.778, 16.497], [-3.061, -2.044, 16.505], [-7.398, -4.549, 16.624], [-7.349, -9.284, 16.63], [-3.186, -6.913, 16.686], [-7.432, -2.046, 17.938], [-9.536, -3.245, 17.987], [-5.211, -10.582, 17.945], [-11.762, -9.371, 18.016], [-5.221, -3.25, 17.953], [-7.42, -11.798, 17.965], [-3.118, -4.461, 18.026], [-5.221, -0.756, 17.967], [-5.239, -5.648, 18.036], [-0.891, -0.872, 17.998], [-5.229, -8.188, 18.054], [-9.55, -10.587, 18.046], [-7.413, -6.924, 18.174], [-9.544, -8.116, 18.166], [-9.545, -5.743, 18.221], [-11.731, -11.828, 19.49], [-7.404, -9.357, 19.523], [-3.088, -6.92, 19.556], [-7.406, -4.481, 19.52], [-3.09, -2.022, 19.494], [-5.957, -2.026, 20.017], [-5.962, -11.809, 20.024], [-10.309, -9.402, 20.102], [-5.922, -6.915, 20.12], [-1.673, -4.418, 20.109], [-8.842, -11.814, 20.615], [-4.52, -9.372, 20.606], [-8.826, -6.918, 20.685], [-4.515, -4.47, 20.6], [-8.842, -2.037, 20.612], [-6.7, -0.782, 22.073], [-6.699, -10.553, 22.081], [-11.018, -8.108, 22.123], [-6.697, -5.659, 22.138], [-2.388, -3.214, 22.139], [-11.026, -10.624, 22.124], [-6.697, -8.179, 22.137], [-2.382, -5.729, 22.13], [-6.698, -3.285, 22.079], [-2.386, -0.841, 22.076], [-4.48, -11.81, 22.078], [-8.793, -9.367, 22.12], [-4.472, -6.918, 22.14], [-8.794, -4.472, 22.122], [-4.481, -2.032, 22.083], [-8.834, -11.811, 23.589], [-4.522, -9.364, 23.606], [-8.836, -6.918, 23.629], [-4.523, -4.477, 23.613], [-8.839, -2.033, 23.593], [-5.964, -2.031, 24.12], [-5.957, -11.807, 24.117], [-10.279, -9.362, 24.149], [-5.956, -6.918, 24.173], [-1.639, -4.482, 24.164], [-11.722, -11.807, 24.665], [-7.397, -9.357, 24.693], [-3.085, -6.914, 24.705], [-7.397, -4.479, 24.696], [-3.081, -2.037, 24.665], [-5.217, -0.782, 26.155], [-5.219, -10.545, 26.151], [-9.527, -8.099, 26.169], [-5.215, -5.668, 26.217], [-9.539, -3.225, 26.191], [-7.448, -11.805, 26.132], [-11.761, -9.356, 26.179], [-7.438, -6.915, 26.211], [-3.121, -4.48, 26.207], [-7.443, -2.045, 26.159], [-9.538, -10.616, 26.177], [-5.218, -8.168, 26.212], [-9.534, -5.73, 26.211], [-5.213, -3.297, 26.146], [-0.897, -0.852, 26.145], [-11.716, -11.815, 27.603], [-7.4, -9.358, 27.697], [-3.074, -6.919, 27.696], [-7.39, -4.48, 27.698], [-3.08, -2.039, 27.675], [-5.939, -2.09, 28.166], [-6.001, -11.816, 28.142], [-10.243, -9.304, 28.196], [-5.982, -6.912, 28.266], [-1.618, -4.467, 28.251], [-8.843, -11.805, 28.723], [-4.508, -9.346, 28.749], [-8.828, -6.902, 28.828], [-4.504, -4.487, 28.799], [-8.853, -2.058, 28.77]]}}], "notes_on_the_results": {"notes": ["at electron barriers under 0.11 eV the Fermi level is inside r²SCAN's own conduction band, whose electrons may hold the barrier up", "in its cell the two crystals have mixed, so the interface isn't abrupt: the barrier there is that of the mixed layer found, and not of the contact's own crystal and face, and the interface energy includes the heat of that reaction, as far as this thin cell and short search let it go", "the search could add or remove atoms at the chemical potentials given, as if from a reservoir, and the interface energy includes what that gained; had the two crystals been their only source, with pure elements left over, the same cells would give 0.78 J/m², or less if those elements reacted in turn"]}, "run_times": ["structure search with the learned potential PET-MAD (246 atoms): 1,749 s on 16 vCPUs (AMD EPYC).", "r²SCAN relaxation in our DFT code (246 atoms): 460 s on 60 vCPUs (Intel Xeon).", "r²SCAN single point in our DFT code (246 atoms): 982 s on 60 vCPUs (AMD EPYC)."]}